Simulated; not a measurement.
{"series": "HCl splitting across P=O in amorphous films", "what_changes": "the film", "about": "These values are gathered from the members' own records, and the series may have further members that aren't given here. A pair of members is compared in the methods that have both. The methods disagree on it if two put it in opposite orders, each by more than any stated margin, and it's otherwise too close to tell if one is within that margin. Signs are counted likewise. A percentage is null where the mean size is within the margin. Agreement between methods doesn't show that they're right.", "quantities": [{"quantity": "the lowest top over the free gas, in eV", "methods_and_checks": ["Plane-wave PAW DFT in VASP 6.6.1, at Γ, in periodic amorphous cells with no surface, which a learned potential quenched or annealed and DFT relaxed. The learned potential PET-MAD searched the bonds, and r²SCAN+rVV10 repeated a few. The other methods are single points at its structures. A molecule H–Y splits across a bond M–X, to give M–Y and X–H. It reacts, with no second one to help it, and energies have no zero-point term. A top is a path's highest saddle, and its barrier counts from the lowest minimum found before it, inside the film. A lowest value is among the few bonds that DFT repeated, and a typical one is a mean over about three near the potential's median. Energies over the free gas include the strain of making room in a cell of fixed volume, which a surface would spare, and which can outweigh the bonds' own energies in a dense film or for a large molecule. At a metal, Y usually ends among several cations, of which M is only one and needn't be the nearest, so a film's different bonds can give much the same products. In a silicate X may have no second Si, so that the reaction there cuts no bridge between two Si. These reactions missed our thin check against measurements: the lowest energies of reaction were about 1.1 eV (530%) too low, the measured ones lay between our lowest and typical ones, and one of three orders was wrong. In small molecules all four functionals put such tops about 0.2 eV (15%) under CCSD(T)'s, so their agreement doesn't bound the error. A typical value is also unsure by about 0.2 eV (11 to 27%), from the choice of bonds. In films with a metal, a harder search moved values by up to 0.4 eV (about half their size), and a large molecule's typical ones by far more."], "members": [{"member": "borophosphosilicate glass with three B and two P to 14 Si", "note": "Of the 7 bonds studied, the molecule splits at another bond first at 1. M and X stay bonded.", "r²SCAN+rVV10": 0.48, "r²SCAN": 0.79, "rev-vdW-DF2": 0.58, "PBE0-D3(BJ)": 0.61}, {"member": "phosphosilicate glass with one P to eight Si", "note": "M and X stay bonded.", "r²SCAN+rVV10": 0.71, "r²SCAN": 1.04, "rev-vdW-DF2": 0.69, "PBE0-D3(BJ)": 0.83}], "agreement": {"margin": 0.1, "all methods": {"on_each_member's_sign": {"agree": 2, "disagree": 0}, "on_each_pair's_order": {"agree": 1, "disagree": 0}}, "r²SCAN against r²SCAN+rVV10": {"on_each_member's_sign": {"agree": 2, "disagree": 0}, "on_each_pair's_order": {"agree": 1, "disagree": 0}, "mean_difference": 0.32, "mean_absolute_difference_as_percent_of_the_mean_size": 53.8, "mean_absolute_difference_in_changes_between_members_as_percent_of_their_mean_size": 8.7}, "rev-vdW-DF2 against r²SCAN+rVV10": {"on_each_member's_sign": {"agree": 2, "disagree": 0}, "on_each_pair's_order": {"agree": 1, "disagree": 0}, "mean_difference": 0.04, "mean_absolute_difference_as_percent_of_the_mean_size": 10.1, "mean_absolute_difference_in_changes_between_members_as_percent_of_their_mean_size": 52.2}, "PBE0-D3(BJ) against r²SCAN+rVV10": {"on_each_member's_sign": {"agree": 2, "disagree": 0}, "on_each_pair's_order": {"agree": 1, "disagree": 0}, "mean_difference": 0.125, "mean_absolute_difference_as_percent_of_the_mean_size": 21.0, "mean_absolute_difference_in_changes_between_members_as_percent_of_their_mean_size": 4.3}}}, {"quantity": "the barrier at the bond with the lowest top, in eV", "methods_and_checks": ["Plane-wave PAW DFT in VASP 6.6.1, at Γ, in periodic amorphous cells with no surface, which a learned potential quenched or annealed and DFT relaxed. The learned potential PET-MAD searched the bonds, and r²SCAN+rVV10 repeated a few. The other methods are single points at its structures. A molecule H–Y splits across a bond M–X, to give M–Y and X–H. It reacts, with no second one to help it, and energies have no zero-point term. A top is a path's highest saddle, and its barrier counts from the lowest minimum found before it, inside the film. A lowest value is among the few bonds that DFT repeated, and a typical one is a mean over about three near the potential's median. Energies over the free gas include the strain of making room in a cell of fixed volume, which a surface would spare, and which can outweigh the bonds' own energies in a dense film or for a large molecule. At a metal, Y usually ends among several cations, of which M is only one and needn't be the nearest, so a film's different bonds can give much the same products. In a silicate X may have no second Si, so that the reaction there cuts no bridge between two Si. These reactions missed our thin check against measurements: the lowest energies of reaction were about 1.1 eV (530%) too low, the measured ones lay between our lowest and typical ones, and one of three orders was wrong. In small molecules all four functionals put such tops about 0.2 eV (15%) under CCSD(T)'s, so their agreement doesn't bound the error. A typical value is also unsure by about 0.2 eV (11 to 27%), from the choice of bonds. In films with a metal, a harder search moved values by up to 0.4 eV (about half their size), and a large molecule's typical ones by far more."], "members": [{"member": "borophosphosilicate glass with three B and two P to 14 Si", "note": "Of the 7 bonds studied, the molecule splits at another bond first at 1. M and X stay bonded.", "r²SCAN+rVV10": 0.99, "r²SCAN": 1.03, "rev-vdW-DF2": 1.02, "PBE0-D3(BJ)": 1.09}, {"member": "phosphosilicate glass with one P to eight Si", "note": "M and X stay bonded.", "r²SCAN+rVV10": 1.1, "r²SCAN": 1.13, "rev-vdW-DF2": 0.94, "PBE0-D3(BJ)": 1.15}], "agreement": {"margin": 0.1, "all methods": {"on_each_member's_sign": {"agree": 2, "disagree": 0}, "on_each_pair's_order": {"agree": 0, "disagree": 0, "too_close_to_tell": 1}}, "r²SCAN against r²SCAN+rVV10": {"on_each_member's_sign": {"agree": 2, "disagree": 0}, "on_each_pair's_order": {"agree": 0, "disagree": 0, "too_close_to_tell": 1}, "mean_difference": 0.035, "mean_absolute_difference_as_percent_of_the_mean_size": 3.3, "mean_absolute_difference_in_changes_between_members_as_percent_of_their_mean_size": 9.1}, "rev-vdW-DF2 against r²SCAN+rVV10": {"on_each_member's_sign": {"agree": 2, "disagree": 0}, "on_each_pair's_order": {"agree": 0, "disagree": 0, "too_close_to_tell": 1}, "mean_difference": -0.065, "mean_absolute_difference_as_percent_of_the_mean_size": 9.1, "mean_absolute_difference_in_changes_between_members_as_percent_of_their_mean_size": 172.7}, "PBE0-D3(BJ) against r²SCAN+rVV10": {"on_each_member's_sign": {"agree": 2, "disagree": 0}, "on_each_pair's_order": {"agree": 0, "disagree": 0, "too_close_to_tell": 1}, "mean_difference": 0.075, "mean_absolute_difference_as_percent_of_the_mean_size": 7.2, "mean_absolute_difference_in_changes_between_members_as_percent_of_their_mean_size": 45.5}}}, {"quantity": "the lowest energy of reaction, in eV", "methods_and_checks": ["Plane-wave PAW DFT in VASP 6.6.1, at Γ, in periodic amorphous cells with no surface, which a learned potential quenched or annealed and DFT relaxed. The learned potential PET-MAD searched the bonds, and r²SCAN+rVV10 repeated a few. The other methods are single points at its structures. A molecule H–Y splits across a bond M–X, to give M–Y and X–H. It reacts, with no second one to help it, and energies have no zero-point term. A top is a path's highest saddle, and its barrier counts from the lowest minimum found before it, inside the film. A lowest value is among the few bonds that DFT repeated, and a typical one is a mean over about three near the potential's median. Energies over the free gas include the strain of making room in a cell of fixed volume, which a surface would spare, and which can outweigh the bonds' own energies in a dense film or for a large molecule. At a metal, Y usually ends among several cations, of which M is only one and needn't be the nearest, so a film's different bonds can give much the same products. In a silicate X may have no second Si, so that the reaction there cuts no bridge between two Si. These reactions missed our thin check against measurements: the lowest energies of reaction were about 1.1 eV (530%) too low, the measured ones lay between our lowest and typical ones, and one of three orders was wrong. In small molecules all four functionals put such tops about 0.2 eV (15%) under CCSD(T)'s, so their agreement doesn't bound the error. A typical value is also unsure by about 0.2 eV (11 to 27%), from the choice of bonds. In films with a metal, a harder search moved values by up to 0.4 eV (about half their size), and a large molecule's typical ones by far more."], "members": [{"member": "borophosphosilicate glass with three B and two P to 14 Si", "note": "M and X stay bonded.", "r²SCAN+rVV10": -0.17, "r²SCAN": 0.11, "rev-vdW-DF2": -0.07, "PBE0-D3(BJ)": -0.18}, {"member": "phosphosilicate glass with one P to eight Si", "note": "M and X stay bonded.", "r²SCAN+rVV10": 0.47, "r²SCAN": 0.77, "rev-vdW-DF2": 0.5, "PBE0-D3(BJ)": 0.49}], "agreement": {"margin": 0.1, "all methods": {"on_each_member's_sign": {"agree": 1, "disagree": 1}, "on_each_pair's_order": {"agree": 1, "disagree": 0}}, "r²SCAN against r²SCAN+rVV10": {"on_each_member's_sign": {"agree": 1, "disagree": 1}, "on_each_pair's_order": {"agree": 1, "disagree": 0}, "mean_difference": 0.29, "mean_absolute_difference_as_percent_of_the_mean_size": 90.6, "mean_absolute_difference_in_changes_between_members_as_percent_of_their_mean_size": 3.1}, "rev-vdW-DF2 against r²SCAN+rVV10": {"on_each_member's_sign": {"agree": 1, "disagree": 0, "too_close_to_tell": 1}, "on_each_pair's_order": {"agree": 1, "disagree": 0}, "mean_difference": 0.065, "mean_absolute_difference_as_percent_of_the_mean_size": 20.3, "mean_absolute_difference_in_changes_between_members_as_percent_of_their_mean_size": 10.9}, "PBE0-D3(BJ) against r²SCAN+rVV10": {"on_each_member's_sign": {"agree": 2, "disagree": 0}, "on_each_pair's_order": {"agree": 1, "disagree": 0}, "mean_difference": 0.005, "mean_absolute_difference_as_percent_of_the_mean_size": 4.7, "mean_absolute_difference_in_changes_between_members_as_percent_of_their_mean_size": 4.7}}}, {"quantity": "a typical top over the free gas, in eV", "methods_and_checks": ["Plane-wave PAW DFT in VASP 6.6.1, at Γ, in periodic amorphous cells with no surface, which a learned potential quenched or annealed and DFT relaxed. The learned potential PET-MAD searched the bonds, and r²SCAN+rVV10 repeated a few. The other methods are single points at its structures. A molecule H–Y splits across a bond M–X, to give M–Y and X–H. It reacts, with no second one to help it, and energies have no zero-point term. A top is a path's highest saddle, and its barrier counts from the lowest minimum found before it, inside the film. A lowest value is among the few bonds that DFT repeated, and a typical one is a mean over about three near the potential's median. Energies over the free gas include the strain of making room in a cell of fixed volume, which a surface would spare, and which can outweigh the bonds' own energies in a dense film or for a large molecule. At a metal, Y usually ends among several cations, of which M is only one and needn't be the nearest, so a film's different bonds can give much the same products. In a silicate X may have no second Si, so that the reaction there cuts no bridge between two Si. These reactions missed our thin check against measurements: the lowest energies of reaction were about 1.1 eV (530%) too low, the measured ones lay between our lowest and typical ones, and one of three orders was wrong. In small molecules all four functionals put such tops about 0.2 eV (15%) under CCSD(T)'s, so their agreement doesn't bound the error. A typical value is also unsure by about 0.2 eV (11 to 27%), from the choice of bonds. In films with a metal, a harder search moved values by up to 0.4 eV (about half their size), and a large molecule's typical ones by far more."], "members": [{"member": "borophosphosilicate glass with three B and two P to 14 Si", "note": "It's over 2 bonds. Of the 3 typical bonds studied, the molecule splits at another bond first at 1. M and X stay bonded at 2 of them. A doubt at one of them: With the gas taken from the path's start, the film relaxes to a form 0.14 eV over its first, so energies over the bare film may be too high by as much, and the barrier off by as much.", "r²SCAN+rVV10": 0.85, "r²SCAN": 1.13, "rev-vdW-DF2": 0.9, "PBE0-D3(BJ)": 0.87}, {"member": "phosphosilicate glass with one P to eight Si", "note": "It's over 3 bonds. M and X stay bonded at 3 of them. A doubt at one of them: The path's own end is only 0.09 eV under its top, so the way on to the products' lowest form may pass higher. A doubt at one of them: The path's stretches weren't all joined by saddles' own descents, so it may have a further hump. A doubt at one of them: The path's stretches weren't all joined by saddles' own descents, so it may have a further hump.", "r²SCAN+rVV10": 0.99, "r²SCAN": 1.28, "rev-vdW-DF2": 1.01, "PBE0-D3(BJ)": 1.03}], "agreement": {"margin": 0.1, "all methods": {"on_each_member's_sign": {"agree": 2, "disagree": 0}, "on_each_pair's_order": {"agree": 1, "disagree": 0}}, "r²SCAN against r²SCAN+rVV10": {"on_each_member's_sign": {"agree": 2, "disagree": 0}, "on_each_pair's_order": {"agree": 1, "disagree": 0}, "mean_difference": 0.285, "mean_absolute_difference_as_percent_of_the_mean_size": 31.0, "mean_absolute_difference_in_changes_between_members_as_percent_of_their_mean_size": 7.1}, "rev-vdW-DF2 against r²SCAN+rVV10": {"on_each_member's_sign": {"agree": 2, "disagree": 0}, "on_each_pair's_order": {"agree": 1, "disagree": 0}, "mean_difference": 0.035, "mean_absolute_difference_as_percent_of_the_mean_size": 3.8, "mean_absolute_difference_in_changes_between_members_as_percent_of_their_mean_size": 21.4}, "PBE0-D3(BJ) against r²SCAN+rVV10": {"on_each_member's_sign": {"agree": 2, "disagree": 0}, "on_each_pair's_order": {"agree": 1, "disagree": 0}, "mean_difference": 0.03, "mean_absolute_difference_as_percent_of_the_mean_size": 3.3, "mean_absolute_difference_in_changes_between_members_as_percent_of_their_mean_size": 14.3}}}, {"quantity": "a typical barrier, in eV", "methods_and_checks": ["Plane-wave PAW DFT in VASP 6.6.1, at Γ, in periodic amorphous cells with no surface, which a learned potential quenched or annealed and DFT relaxed. The learned potential PET-MAD searched the bonds, and r²SCAN+rVV10 repeated a few. The other methods are single points at its structures. A molecule H–Y splits across a bond M–X, to give M–Y and X–H. It reacts, with no second one to help it, and energies have no zero-point term. A top is a path's highest saddle, and its barrier counts from the lowest minimum found before it, inside the film. A lowest value is among the few bonds that DFT repeated, and a typical one is a mean over about three near the potential's median. Energies over the free gas include the strain of making room in a cell of fixed volume, which a surface would spare, and which can outweigh the bonds' own energies in a dense film or for a large molecule. At a metal, Y usually ends among several cations, of which M is only one and needn't be the nearest, so a film's different bonds can give much the same products. In a silicate X may have no second Si, so that the reaction there cuts no bridge between two Si. These reactions missed our thin check against measurements: the lowest energies of reaction were about 1.1 eV (530%) too low, the measured ones lay between our lowest and typical ones, and one of three orders was wrong. In small molecules all four functionals put such tops about 0.2 eV (15%) under CCSD(T)'s, so their agreement doesn't bound the error. A typical value is also unsure by about 0.2 eV (11 to 27%), from the choice of bonds. In films with a metal, a harder search moved values by up to 0.4 eV (about half their size), and a large molecule's typical ones by far more."], "members": [{"member": "borophosphosilicate glass with three B and two P to 14 Si", "note": "It's over 2 bonds. Of the 3 typical bonds studied, the molecule splits at another bond first at 1. M and X stay bonded at 2 of them. A doubt at one of them: With the gas taken from the path's start, the film relaxes to a form 0.14 eV over its first, so energies over the bare film may be too high by as much, and the barrier off by as much.", "r²SCAN+rVV10": 1.36, "r²SCAN": 1.39, "rev-vdW-DF2": 1.35, "PBE0-D3(BJ)": 1.35}, {"member": "phosphosilicate glass with one P to eight Si", "note": "It's over 3 bonds. M and X stay bonded at 3 of them. A doubt at one of them: The path's own end is only 0.09 eV under its top, so the way on to the products' lowest form may pass higher. A doubt at one of them: The path's stretches weren't all joined by saddles' own descents, so it may have a further hump. A doubt at one of them: The path's stretches weren't all joined by saddles' own descents, so it may have a further hump.", "r²SCAN+rVV10": 1.12, "r²SCAN": 1.11, "rev-vdW-DF2": 1.02, "PBE0-D3(BJ)": 1.08}], "agreement": {"margin": 0.1, "all methods": {"on_each_member's_sign": {"agree": 2, "disagree": 0}, "on_each_pair's_order": {"agree": 1, "disagree": 0}}, "r²SCAN against r²SCAN+rVV10": {"on_each_member's_sign": {"agree": 2, "disagree": 0}, "on_each_pair's_order": {"agree": 1, "disagree": 0}, "mean_difference": 0.01, "mean_absolute_difference_as_percent_of_the_mean_size": 1.6, "mean_absolute_difference_in_changes_between_members_as_percent_of_their_mean_size": 16.7}, "rev-vdW-DF2 against r²SCAN+rVV10": {"on_each_member's_sign": {"agree": 2, "disagree": 0}, "on_each_pair's_order": {"agree": 1, "disagree": 0}, "mean_difference": -0.055, "mean_absolute_difference_as_percent_of_the_mean_size": 4.4, "mean_absolute_difference_in_changes_between_members_as_percent_of_their_mean_size": 37.5}, "PBE0-D3(BJ) against r²SCAN+rVV10": {"on_each_member's_sign": {"agree": 2, "disagree": 0}, "on_each_pair's_order": {"agree": 1, "disagree": 0}, "mean_difference": -0.025, "mean_absolute_difference_as_percent_of_the_mean_size": 2.0, "mean_absolute_difference_in_changes_between_members_as_percent_of_their_mean_size": 12.5}}}, {"quantity": "a typical energy of reaction, in eV", "methods_and_checks": ["Plane-wave PAW DFT in VASP 6.6.1, at Γ, in periodic amorphous cells with no surface, which a learned potential quenched or annealed and DFT relaxed. The learned potential PET-MAD searched the bonds, and r²SCAN+rVV10 repeated a few. The other methods are single points at its structures. A molecule H–Y splits across a bond M–X, to give M–Y and X–H. It reacts, with no second one to help it, and energies have no zero-point term. A top is a path's highest saddle, and its barrier counts from the lowest minimum found before it, inside the film. A lowest value is among the few bonds that DFT repeated, and a typical one is a mean over about three near the potential's median. Energies over the free gas include the strain of making room in a cell of fixed volume, which a surface would spare, and which can outweigh the bonds' own energies in a dense film or for a large molecule. At a metal, Y usually ends among several cations, of which M is only one and needn't be the nearest, so a film's different bonds can give much the same products. In a silicate X may have no second Si, so that the reaction there cuts no bridge between two Si. These reactions missed our thin check against measurements: the lowest energies of reaction were about 1.1 eV (530%) too low, the measured ones lay between our lowest and typical ones, and one of three orders was wrong. In small molecules all four functionals put such tops about 0.2 eV (15%) under CCSD(T)'s, so their agreement doesn't bound the error. A typical value is also unsure by about 0.2 eV (11 to 27%), from the choice of bonds. In films with a metal, a harder search moved values by up to 0.4 eV (about half their size), and a large molecule's typical ones by far more."], "members": [{"member": "borophosphosilicate glass with three B and two P to 14 Si", "note": "It's over 3 bonds. M and X stay bonded at 3 of them. A doubt at one of them: With the gas taken from the path's start, the film relaxes to a form 0.14 eV over its first, so energies over the bare film may be too high by as much, and the barrier off by as much.", "r²SCAN+rVV10": 0.73, "r²SCAN": 1.03, "rev-vdW-DF2": 0.77, "PBE0-D3(BJ)": 0.78}, {"member": "phosphosilicate glass with one P to eight Si", "note": "It's over 3 bonds. M and X stay bonded at 3 of them.", "r²SCAN+rVV10": 0.81, "r²SCAN": 1.11, "rev-vdW-DF2": 0.82, "PBE0-D3(BJ)": 0.86}], "agreement": {"margin": 0.1, "all methods": {"on_each_member's_sign": {"agree": 2, "disagree": 0}, "on_each_pair's_order": {"agree": 0, "disagree": 0, "too_close_to_tell": 1}}, "r²SCAN against r²SCAN+rVV10": {"on_each_member's_sign": {"agree": 2, "disagree": 0}, "on_each_pair's_order": {"agree": 0, "disagree": 0, "too_close_to_tell": 1}, "mean_difference": 0.3, "mean_absolute_difference_as_percent_of_the_mean_size": 39.0, "mean_absolute_difference_in_changes_between_members_as_percent_of_their_mean_size": null}, "rev-vdW-DF2 against r²SCAN+rVV10": {"on_each_member's_sign": {"agree": 2, "disagree": 0}, "on_each_pair's_order": {"agree": 0, "disagree": 0, "too_close_to_tell": 1}, "mean_difference": 0.025, "mean_absolute_difference_as_percent_of_the_mean_size": 3.2, "mean_absolute_difference_in_changes_between_members_as_percent_of_their_mean_size": null}, "PBE0-D3(BJ) against r²SCAN+rVV10": {"on_each_member's_sign": {"agree": 2, "disagree": 0}, "on_each_pair's_order": {"agree": 0, "disagree": 0, "too_close_to_tell": 1}, "mean_difference": 0.05, "mean_absolute_difference_as_percent_of_the_mean_size": 6.5, "mean_absolute_difference_in_changes_between_members_as_percent_of_their_mean_size": null}}}]}